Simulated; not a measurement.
{"formula": "Rb2ZnPH", "space_group": "P2_1/m", "property": "orbital make-up of the electronic states", "method": {"name": "r²SCAN+rVV10, with Löwdin's projections of the states", "program": "our DFT code", "known_error": "In our tests on 61 crystals, our DFT code and VASP agreed within 0.05 eV on a centre and 1 point on a share nine times in ten, but another choice of orbitals often changes a share by 10 to 60% of itself, and typically moves a centre by 0.1 eV, or by 0.3 for an early metal's d and 0.7 for a metal's p."}, "notes": ["Our DFT code projects the states on free atoms' orbitals, made orthogonal by Löwdin's method, and our own script averages over energy, so counts and shares are approximate.", "A shell's centre is the mean energy of the middle 80% of its filled states, over all its element's atoms, and its marks are the means around their 10% and 90% points. Its count includes its share of the bonds, so a formally empty shell has one too.", "In our tests against measurement (in arXiv:1505.05245 and arXiv:2007.11150), r²SCAN put the d states of Zn and Cd 1.6 to 3.2 eV too high.", "Energies are from the valence-band top, and states are counted down to −12 eV, or −17 for Rb 4p, Zn 3d and P 3p. A shell may have gaps between its marks, so its centre is a mean and needn't be a level. Weight in a distant band can pull a mark far out, and the centre too.", "The shares of the highest filled and the lowest empty state are means over any states that are degenerate with them. Those within 0.3 eV can differ, since a flatter band nearby can outweigh that state.", "These states are calculated without spin–orbit coupling, which would split Rb 4p.", "The remaining notes are on the crystal's structure and ground state.", "The gap in r²SCAN+rVV10 is typically 20 to 30% too narrow, by our tests."], "caution": "Some of these results are doubtful; see the notes after them.", "values": {"filled_shells": {"Rb 4p": {"electrons_per_atom": 6.0, "centre_eV": -11.58, "lower_mark_eV": -11.9, "upper_mark_eV": -11.4}, "Zn 3d": {"electrons_per_atom": 10.0, "centre_eV": -6.51, "lower_mark_eV": -6.8, "upper_mark_eV": -6.1}, "P 3p": {"electrons_per_atom": 4.8, "centre_eV": -0.87, "lower_mark_eV": -3.5, "upper_mark_eV": -0.2}, "H 1s": {"electrons_per_atom": 1.6, "centre_eV": -3.37, "lower_mark_eV": -6.0, "upper_mark_eV": -0.6}}, "shares_within_0.3_eV_of_the_valence_band_top_percent": {"P 3p": 86, "H 1s": 2, "Zn 3d": 2, "the rest": 9}, "shares_within_0.3_eV_of_the_conduction_band_bottom_percent": {"P 3p": 4, "the rest": 96}, "shares_of_the_highest_filled_state_percent": {"P 3p": 93, "Zn 3d": 2, "the rest": 6}, "shares_of_the_lowest_empty_state_percent": {"P 3p": 2, "the rest": 97}}, "structure": {"cell": {"a": 7.071, "b": 4.059, "c": 9.776, "beta": 109.84}, "sites": [["Rb", "2e", 0.1852, 0.25, 0.4056], ["Rb", "2e", 0.2202, 0.25, 0.9509], ["Zn", "2e", 0.5332, 0.25, 0.7524], ["P", "2e", 0.6345, 0.25, 0.2851], ["H", "2e", 0.789, 0.25, 0.8216]], "relaxed_in": "r²SCAN+rVV10", "starting_structure": "a calculated one from the Alexandria database"}, "ground_state": {"method": "r²SCAN+rVV10", "program": "our DFT code", "energy_above_hull_meV_per_atom": 30, "magnetic_order": "none"}, "notes_on_the_results": {"notes": ["The highest energy at which Rb 4p holds most of the states is −11.27 eV, and the next band begins 1.75 eV above that.", "The rest of the states lies in shells that aren't named, such as most elements' outer s, or in no orbital, as between the atoms. At the conduction-band bottom it is so large that the named shells are a poor description. Most metals' empty p shells aren't projected on, so their neighbours' counts and shares take in part of that weight."]}, "run_times": {"this_property": ["Our DFT code, r²SCAN+rVV10 single point with density of states (10 atoms, 72 k-points, 756-point k-mesh for the density of states): 31 s on 16 vCPUs (Intel Xeon)."]}}